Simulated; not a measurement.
{"formula": "NiIr2InB", "space_group": "P4/mmm", "property": "orbital make-up of the electronic states", "method": {"name": "r²SCAN, with Löwdin's projections of the states", "program": "our DFT code", "known_error": "In our tests on 61 crystals, our DFT code and VASP agreed within 0.05 eV on a centre and 1 point on a share nine times in ten, but another choice of orbitals often changes a share by 10 to 60% of itself, and typically moves a centre by 0.1 eV, or by 0.3 for an early metal's d and 0.7 for a metal's p."}, "notes": ["Our DFT code projects the states on free atoms' orbitals, made orthogonal by Löwdin's method, and our own script averages over energy, so counts and shares are approximate.", "A shell's centre is the mean energy of the middle 80% of its filled states, over all its element's atoms, and its marks are the means around their 10% and 90% points. Its count includes its share of the bonds, so a formally empty shell has one too.", "Energies are from the Fermi level, and states are counted down to −12 eV, or −17 for In 5s, In 5p and B 2p. A shell may have gaps between its marks, so its centre is a mean and needn't be a level. Weight in a distant band can pull a mark far out, and the centre too.", "Densities of states are of both spins, and are converged to about 5%, except beside narrow peaks and in dips. Those at the Fermi level are averaged over about 0.1 eV, so beside a steep edge they take in its tail.", "The rest of the states lies in shells that aren't named, such as most elements' outer s, or in no orbital, as between the atoms. Most metals' empty p shells aren't projected on, so their neighbours' counts and shares take in part of that weight.", "These states are calculated without spin–orbit coupling, which would split In 5p and Ir 5d."], "structure": {"cell": {"a": 4.123, "c": 3.947}, "sites": [["Ni", "1a", 0, 0, 0], ["Ir", "2e", 0, 0.5, 0.5], ["In", "1c", 0.5, 0.5, 0], ["B", "1b", 0, 0, 0.5]], "relaxed_in": "r²SCAN", "starting_structure": "a calculated one from the Alexandria database"}, "values": {"filled_shells": {"Ni 3d": {"electrons_per_atom": 8.9, "centre_eV": -1.84, "lower_mark_eV": -4.0, "upper_mark_eV": -0.6}, "Ir 5d": {"electrons_per_atom": 8.0, "centre_eV": -3.25, "lower_mark_eV": -6.4, "upper_mark_eV": -0.9}, "In 5s": {"electrons_per_atom": 1.1, "centre_eV": -7.1, "lower_mark_eV": -8.4, "upper_mark_eV": -3.9}, "In 5p": {"electrons_per_atom": 2.1, "centre_eV": -4.32, "lower_mark_eV": -8.0, "upper_mark_eV": -2.3}, "B 2p": {"electrons_per_atom": 2.6, "centre_eV": -5.49, "lower_mark_eV": -8.0, "upper_mark_eV": -2.5}}, "states_at_the_fermi_level_per_eV_per_atom": 0.25, "mean_states_per_eV_per_atom_in_ranges_from_the_fermi_level": {"−1.5 to 0 eV": 1.0, "−0.3 to 0 eV": 0.52, "0 to 0.3 eV": 0.27, "0 to 1.5 eV": 0.34}, "shares_at_the_fermi_level_percent": {"Ni 3d": 45, "Ir 5d": 40, "In 5p": 6, "B 2p": 5, "In 5s": 1, "the rest": 4}, "states_at_the_fermi_level_per_eV_per_atom_of_its_element": {"Ni 3d": 0.57, "Ir 5d": 0.25, "In 5s": 0.008, "In 5p": 0.072, "B 2p": 0.06}}, "ground_state": {"method": "r²SCAN", "program": "our DFT code", "energy_above_hull_meV_per_atom": 56, "magnetic_order": "none"}, "notes_on_the_results": {"notes": ["Within 1.5 eV of the Fermi level the density of states, per eV and atom and averaged over about 0.1 eV, is highest (2.00) at −1.10 eV. It stays above half of that from −2.33 to −0.88 eV, which reaches beyond those 1.5 eV. Within 1.5 eV of the Fermi level it is lowest (0.23) at +0.05 eV."]}, "run_times": {"this_property": ["Our DFT code, r²SCAN single point with density of states (5 atoms, 9×9×9 k-mesh, 4,352-point k-mesh for the density of states): 25 s on 4 vCPUs (AMD EPYC)."]}}